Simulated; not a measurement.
{"formula": "Pd2Cu2Au7", "space_group": "Immm", "property": "relaxed structure and formation energy", "method": {"name": "r²SCAN", "program": "dft", "known_error": "On alloys and other crystals with few anions or none in our tests, it missed measured formation enthalpies by 0.05 eV per atom and volumes by 1.5% on average. Its competing phases and elements may have used any of our builds. Put on one zero, their energies agreed within 0.13 meV per atom in nine of ten, but about one magnetic run in fifty ended in another state."}, "notes": ["A learned potential took the relaxation's first steps, and DFT finished it. No distortion of lower symmetry was looked for, except any that an order of spins or orbitals brings, so the crystal may be unstable against one.", "The values with spin–orbit coupling rest on a further run, with no atom moved. All the others leave it out.", "The hull is built from a list of measured and predicted phases of these elements, in the same method. Most of those were relaxed by a learned potential and then loosely by DFT, which in a few left the potential's cell as it was.", "In our tests the cohesive energies of 22 transition metals missed by 0.4 eV per atom on average, and a compound carries its elements' errors in proportion.", "The states at the Fermi level are averaged over about 0.1 eV.", "A label such as Au1 counts that element's sites, in the structure's order.", "The formation energy is relative to fcc Pd (ferromagnetic in r²SCAN, unlike the real metal; the moments lower that metal by about 10 meV per Pd atom), fcc Cu and fcc Au.", "Our list of phases has no other structure of this formula, so none was compared."], "values": {"formation_energy_eV_per_atom": -0.011, "energy_above_hull_meV_per_atom": 79, "cohesive_energy_eV_per_atom": 3.64, "band_gap_eV": 0.0, "states_at_fermi_level_per_eV_per_atom": 0.31, "unenhanced_sommerfeld_coefficient_mJ_per_K2_per_mol_of_atoms": 0.74, "density_g_per_cm3": 15.6, "volume_Å3_per_atom": 16.63, "magnetic_order": "none", "formation_energy_with_spin_orbit_eV_per_atom": -0.012, "band_gap_with_spin_orbit_eV": 0.0, "states_at_fermi_level_with_spin_orbit_per_eV_per_atom": 0.32, "dimensions_of_bonding": 3, "is_polar": false, "nearest_neighbours_Å": {"Cu–Au": 2.56, "Pd–Cu": 2.56}, "neighbours": {"Pd": "2 Cu at 2.56 Å and 10 Au at 2.74 to 3.16 Å [distorted anticuboctahedron]", "Cu": "2 Pd at 2.56 Å, 6 Au (2 at 2.56, 2 at 2.68 and 2 at 2.78 Å) and 1 Cu at 2.74 Å", "Au1": "4 Cu at 2.68 Å, 6 Au (4 at 2.90 and 2 at 2.93 Å) and 4 Pd at 3.16 Å", "Au2": "2 Cu at 2.78 Å, 2 Pd at 2.78 Å and 8 Au (1 at 2.89, 3 at 2.93 and 4 at 3.06 Å)", "Au3": "1 Cu at 2.56 Å, 3 Pd (2 at 2.74 and 1 at 2.94 Å) and 7 Au at 2.80 to 3.06 Å"}, "lowest_mixture_of_other_formulas": [{"formula": "PdAu3", "space_group": "P4/mmm", "share_of_atoms": 0.571, "formation_energy_eV_per_atom": -0.094, "structure_is_by_analogy": true}, {"formula": "PdCu3Au2", "space_group": "P4/nmm", "share_of_atoms": 0.234, "formation_energy_eV_per_atom": -0.115, "structure_is_from": "our own calculations"}, {"formula": "CuAu2", "space_group": "I4/mmm", "share_of_atoms": 0.195, "formation_energy_eV_per_atom": -0.046, "structure_is_from": "Alexandria"}], "energy_above_that_mixture_meV_per_atom": 79}, "structure": {"cell": {"a": 4.607, "b": 8.739, "c": 9.086}, "sites": [["Pd", "4i", 0, 0, 0.2379], ["Cu", "4g", 0, 0.1565, 0], ["Au", "2b", 0, 0.5, 0.5], ["Au", "4h", 0, 0.1652, 0.5], ["Au", "8l", 0, 0.3361, 0.2224]], "relaxed_in": "r²SCAN", "before_relaxation": {"source": "a calculated one from the Alexandria database", "space_group": "Immm", "cell": {"a": 4.66, "b": 8.89, "c": 9.175}, "sites": [["Pd", "4i", 0, 0, 0.2375], ["Cu", "4g", 0, 0.1573, 0], ["Au", "2b", 0, 0.5, 0.5], ["Au", "4h", 0, 0.1644, 0.5], ["Au", "8l", 0, 0.336, 0.2242]]}}, "notes_on_the_results": {"notes": ["No lower state came from starting with parallel or opposed spins."]}, "run_times": {"relaxation_and_ground_state": ["The learned potential PET-MAD, first guess at the structure, which DFT may not use (11 atoms): 14 s on 4 vCPUs (AMD EPYC).", "r²SCAN single point, 8 runs (11 atoms): from 18 s (160 k-points, light settings) to 66 s (540 k-points) on 4 vCPUs (Intel Xeon), summing to 4.9 min.", "r²SCAN single point, 4 runs (22 atoms, spin-polarised, light settings): from 18 s (80 k-points) to 30 s (96 k-points) on 16 vCPUs (Intel Xeon), summing to 1.7 min.", "r²SCAN relaxation, 2 runs (11 atoms, 6 steps): 21 s (256 k-points) and 42 s (540 k-points) on 16 vCPUs (Intel Xeon).", "r²SCAN single point with band energies (11 atoms, 288 k-points, bands at 192 k-points): 18 s on 16 vCPUs (Intel Xeon).", "r²SCAN single point with density of states (11 atoms, 144 k-points, 1,152-point k-mesh for the density of states): 16 s on 16 vCPUs (Intel Xeon).", "r²SCAN+SOC single point with density of states (11 atoms, 144 k-points, 1,152-point k-mesh for the density of states): 65 s on 16 vCPUs (Intel Xeon).", "Together these used 91 vCPU-minutes."]}}